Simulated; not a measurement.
{"formula": "C8H12N2O6", "space_group": "P2_1", "property": "band gap", "method": {"name": "HSE06, without phonons or spin–orbit coupling, but for the values that name the coupling", "program": "dft", "known_error": "In our tests on crystals other than halides to which it gave 4 to 6 eV, HSE06 missed 14 measured band gaps by 0.4 eV on average, nearly always too narrow, and 28 edges of absorption by as much, either way."}, "notes": ["Coordinates of k are in the reciprocal axes of the conventional cell."], "values": {"band_gap_eV": 5.9, "gap_type": "indirect", "valence_top_at": "zone-boundary point k = (0.5, 0, 0)", "conduction_bottom_at": "Γ", "least_direct_gap_eV": 5.93, "least_direct_gap_at": "Γ", "band_gap_with_spin_orbit_eV": 5.9}, "structure": {"cell": {"a": 7.595, "b": 7.097, "c": 9.305, "beta": 105.01}, "sites": [["C", "2a", -0.0003, 0, 0.2736], ["C", "2a", 0.0923, 0.1837, 0.2471], ["C", "2a", 0.1724, 0.5441, 0.6744], ["C", "2a", 0.2523, 0.0464, 0.6868], ["C", "2a", 0.2636, 0.6139, 0.2525], ["C", "2a", 0.2704, 0.1469, 0.2053], ["C", "2a", 0.429, 0.5689, 0.3435], ["C", "2a", 0.4655, 0.6239, 0.1196], ["H", "2a", 0.0418, 0.3273, 0.0623], ["H", "2a", 0.1762, 0.3788, 0.8851], ["H", "2a", 0.0943, 0.9227, 0.3632], ["H", "2a", 0.1243, 0.264, 0.3517], ["H", "2a", 0.1324, 0.6257, 0.2748], ["H", "2a", 0.1912, 0.1619, 0.6137], ["H", "2a", 0.1919, 0.6836, 0.0196], ["H", "2a", 0.1928, 0.039, 0.781], ["H", "2a", 0.228, 0.914, 0.6255], ["H", "2a", 0.483, 0.536, 0.7283], ["H", "2a", 0.4704, 0.5366, 0.4604], ["H", "2a", 0.4726, 0.1412, 0.9719], ["O", "2a", 0.0268, 0.7882, 0.8672], ["O", "2a", 0.0438, 0.3903, 0.8577], ["O", "2a", 0.1549, 0.6146, 0.5502], ["O", "2a", 0.2908, 0.2054, 0.0867], ["O", "2a", 0.3217, 0.5012, 0.7696], ["O", "2a", 0.3913, 0.054, 0.304], ["N", "2a", 0.2902, 0.6476, 0.1145], ["N", "2a", 0.4477, 0.0763, 0.7418]], "relaxed_in": "r²SCAN+rVV10", "starting_structure": "a measured one from the Crystallography Open Database"}, "ground_state": {"method": "r²SCAN+rVV10", "program": "dft", "energy_above_hull_meV_per_atom": 194, "band_gap_eV": 4.63, "magnetic_order": "none"}, "notes_on_the_results": {"notes": ["Spin–orbit coupling doesn't change the gap in r²SCAN on this structure, and so is taken not to change HSE06's.", "The remaining notes are on the crystal's structure and ground state.", "Its volume ends 8% smaller and its cell's b ends 6% shorter than in the measured structure from which it began. The calculation leaves out thermal and zero-point expansion."]}, "run_times": {"this_property": ["HSE06 single point with band energies (56 atoms, 12 k-points, bands at 6 k-points): 70 s on 16 vCPUs (AMD EPYC).", "r²SCAN single point, 2 runs (56 atoms): 9 s (24 k-points) and 20 s (80 k-points) on 16 vCPUs (AMD EPYC).", "r²SCAN single point with band energies, 3 runs (56 atoms, 24 k-points): from 11 s (bands at 10 k-points) to 36 s (bands at 76 k-points) on 16 vCPUs (AMD EPYC), summing to 71 s.", "r²SCAN+SOC single point with band energies (56 atoms, 24 k-points, with a search for the band edges over many further k-points): 2.0 min on 16 vCPUs (AMD EPYC).", "Together these used 77 vCPU-minutes.", "Of these, the runs added for a study of the band edges with spin–orbit coupling (methods run: r²SCAN, r²SCAN+SOC) used 58 vCPU-minutes.", "A calculation may also rest on runs that weren't added for it."]}}